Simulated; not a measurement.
{"formula": "Na4Ni3MnO8", "space_group": "C2/m", "property": "effective masses", "method": {"name": "r²SCAN+U without spin–orbit coupling or phonons, as the bare bands' conductivity masses, averaged over each edge's carriers at 300 K", "program": "The DFT code and BoltzTraP2 26.3.1"}, "notes": ["A carrier's mass is the harmonic mean over directions.", "The distance to the next band is the least at one k-point, among the states within 0.1 eV of the edge.", "A density-of-states mass is that of one band with both spins which would hold as many carriers.", "The moments are held in their order, which a real crystal may have lost at 300 K. Another order, even of nearly the same energy, can halve or double a heavy mass.", "Values are capped at 50 mₑ. A heavier mass is only rough, and the interpolation's noise can make it far too light.", "The calculated cell is nearly 4 copies of a smaller one. That folds the bands, so the next band can be the same one, brought from another wavevector.", "These masses can depend strongly on the U, and with the same U two codes differed by a quarter in one of our tests. Real carriers in such a crystal may hop as small polarons, which are left out.", "The remaining notes are on the crystal's structure and ground state.", "In our tests on oxides, the gap in r²SCAN with a U missed measured ones by 0.5 eV on average, and was about as often too wide as too narrow.", "r²SCAN+U can choose the wrong magnetic order, or give one to a crystal that really has none."], "caution": "Some of these results are doubtful; see the notes after them.", "structure": {"cell": {"a": 10.184, "b": 5.972, "c": 6.289, "beta": 123.66}, "sites": [["Na", "2a", 0, 0, 0], ["Na", "2b", 0, 0.5, 0], ["Na", "4e", 0.25, 0.25, 0], ["Ni", "2c", 0, 0, 0.5], ["Ni", "4f", 0.25, 0.25, 0.5], ["Mn", "2d", 0, 0.5, 0.5], ["O", "4i", 0.239, 0, 0.6817], ["O", "4i", 0.2744, 0, 0.2839], ["O", "8j", 0.0214, 0.2661, 0.3068]], "relaxed_in": "r²SCAN+U (U = 2.4 eV on Ni and 1.7 eV on Mn)", "starting_structure": "a guess, made by putting other elements into another crystal's structure, and relaxing or resizing it with learned potentials"}, "values": {"electron_mass_mₑ": 3.1, "electron_masses_by_direction_mₑ": {"at 13° from a": 1.6, "along b": 5.3, "at 13° from the normal to the ab plane": 6.8}, "electron_density_of_states_mass_mₑ": 2.9, "effective_density_of_conduction_states_at_300_K_per_cm3": 1.2e+20, "distance_to_the_next_conduction_band_of_its_spin_eV": 0.29, "distance_to_the_conduction_bottom_of_the_other_spin_eV": 1.55, "hole_mass_mₑ": 2.3, "hole_masses_by_direction_mₑ": {"along b": 1.4, "along a": 1.7, "normal to the ab plane": "over 50"}, "hole_density_of_states_mass_mₑ": 3.1, "effective_density_of_valence_states_at_300_K_per_cm3": 1.4e+20, "distance_to_the_next_valence_band_of_its_spin_eV": 0.07, "distance_to_the_valence_top_of_the_other_spin_eV": 0.05}, "ground_state": {"method": "r²SCAN+U", "program": "dft", "energy_above_hull_meV_per_atom": 10, "magnetic_order": "ferrimagnetic", "kind_of_order_is_decided_in_this_method": false}, "notes_on_the_results": {"notes": ["Holes: 1.44 mₑ along b, 1.73 along a and 90 normal to the ab plane, with a harmonic mean of 2.34. Their density-of-states mass, that of one band with both spins which would hold as many carriers as all their valleys do, is 3.14 mₑ. At the edge's own wavevector, the next band of its spin lies 0.12 eV lower. Among the states within 0.1 eV of the edge, that vertical distance falls to about 0.07 eV. The other spin's edge lies about 0.05 eV lower.", "The gap of these bands, 0.33 eV, is well under HSE06's, 1.69, but HSE06 can overstate the gaps of such compounds, so either may be the nearer.", "The real crystal may be a metal, without these band edges.", "The remaining notes are on the crystal's structure and ground state.", "The magnetic order is undecided, since the lowest states are too close to rank with confidence.", "The gap depends on the order: in r²SCAN+U and on the same k-points, another state, with a net moment of 1.0 μB per formula unit, has a gap that is 0.06 eV wider."], "on_the_method": {"known_error": "We have no test on magnets or on bands as narrow as its electrons', whose masses depend strongly on the functional and the U, and whose real carriers often hop as small polarons."}}, "run_times": {"this_property": ["r²SCAN+U single point with band energies, 5 runs (16 atoms, 288 k-points, spin-polarised): from 16 s (bands at 95 k-points) to 63 s (bands at 320 k-points) on 16 vCPUs, summing to 3.8 min.", "BoltzTraP2, band interpolation and Boltzmann transport (16 atoms, 6 bands, 612 irreducible k-points): 11 s on 4 vCPUs (AMD EPYC).", "Together these used 61 vCPU-minutes."]}}